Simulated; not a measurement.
{"formula": "Sr3ZnPdO6", "space_group": "R-3c", "property": "point defect", "of": {"defect": "N on O's site"}, "method": {"name": "DD-RSH-CAM supercell at one k-point, with the atoms held where r²SCAN left them after a search in PBEsol, and corrected for its size", "program": "VASP 6.6.1, with our DFT code for the band gap and the permittivities, and pydefect 0.10.1 for the correction", "known_error": "Four deep acceptors' levels were 0.4 to 1.2 eV deeper than measured."}, "notes": ["Charges from +3 to −1 were calculated, in a supercell of 66 atoms whose images lie 9.6 Å apart. There, at one mean-value k-point, away from Γ, VASP relaxed 18 defect structures with PBEsol, and then, with r²SCAN, the best at each charge that the defect held. A relaxation stops, often at its first step in the second functional, once it is predicted to gain under 4 meV more in the first or 8 meV in the second, and that gain is counted. One that runs out of steps may have up to 50 meV left. The size correction (after Kumagai and Oba) uses a static permittivity of 13.1 to 14.1 by axis.", "Only the nearest neighbours are listed, so longer bonds may be left out.", "The remaining notes are on the crystal's structure and ground state.", "The gap of an oxide of Zn, Cd, In or tetravalent Sn in r²SCAN is often half the real one."], "caution": "Some of these results are doubtful; see the notes after them.", "structure": {"cell": {"a": 9.607, "c": 11.12}, "sites": [["Sr", "18e", 0.3658, 0, 0.25], ["Zn", "6a", 0, 0, 0.25], ["Pd", "6b", 0, 0, 0], ["O", "36f", 0.0211, 0.1731, 0.3871]], "relaxed_in": "r²SCAN", "starting_structure": "a guess, made by putting other elements into another crystal's structure, and relaxing or resizing it with learned potentials"}, "values": {"host_band_gap_eV": 5.32, "stable_charges": [2, 0, -1], "further_charges_may_be_stable": true, "transition_levels": [{"charges": "+2/0", "above_valence_band_eV": 1.85, "below_conduction_band_eV": 3.47}, {"charges": "0/-1", "above_valence_band_eV": 3.16, "below_conduction_band_eV": 2.17}]}, "ground_state": {"method": "r²SCAN", "program": "our DFT code", "energy_above_hull_meV_per_atom": 0, "magnetic_order": "none"}, "notes_on_the_results": {"notes": ["VASP then ran DD-RSH-CAM on five of the defect's structures and on the perfect cell, with the atoms held. Those are the states that were stable in r²SCAN or might become so, and the hybrid hasn't tested any other charge. The valence-band top is the perfect cell's highest level, moved by r²SCAN's step from its k-point to the true top, and the gap of 5.3 eV is DD-RSH-CAM's by our DFT code. DD-RSH-CAM's share of exact exchange falls from 100% at short range to 22% at long range, which is the inverse of the crystal's electronic permittivity, and is half way between at 0.3 Å. Where a band edge is made of d levels whose shell isn't full, DD-RSH-CAM's gap can be far too wide: by 1 to 3 eV in the monoxides from MnO to NiO (Liu et al., 2020, J. Phys.: Condens. Matter 32, 015502). In our tests it is 0.7 eV too wide in TiO₂, whose shell is empty, and in LiCoO₂, whose cobalt has no moment, it is 6.5 eV where HSE06 gives 4.2.", "As the Fermi level rises through the gap, the defect's charge goes from +2 to 0, then −1. (+2/0) lies 1.85 eV above the valence-band top and 3.47 eV below the conduction-band bottom. It takes more than one electron at once, but there the charge +1 lies 0.03 eV higher, so near that a negative U isn't shown. (0/−1) lies 3.16 eV above the valence-band top and 2.17 eV below the conduction-band bottom.", "Counting from the valence-band top, the study from r²SCAN's energies, in HSE06's gap of 3.8 eV, has (+2/+1) at 0.70 eV; (+1/0) at 1.12 eV; (0/−1) at 2.15 eV. That puts (+2/+1) 3.12 eV, (+1/0) 2.70 eV and (0/−1) 1.67 eV below HSE06's conduction-band bottom.", "At a charge of −1, it has 1 Zn at 1.99 Å, 1 Pd at 2.02 Å and 4 Sr at 2.47 to 2.69 Å, where O had 1 Pd at 2.01 Å, 1 Zn at 2.19 Å and 4 Sr at 2.48 to 2.71 Å. At a charge of 0, with one unpaired electron and 81% of the atoms' spin on one N, it has 1 Pd at 1.97 Å, 1 Zn at 2.07 Å and 4 Sr at 2.61 to 2.80 Å, where O had 1 Pd at 2.01 Å, 1 Zn at 2.19 Å and 4 Sr at 2.48 to 2.71 Å. At a charge of +2, with one unpaired electron and 48% of the atoms' spin on one N, it has 1 O at 1.36 Å, 1 Zn at 2.00 Å, 1 Pd at 2.01 Å and 1 Sr at 2.50 Å, where O had 1 Pd at 2.01 Å, 1 Zn at 2.19 Å and 4 Sr at 2.48 to 2.71 Å (of which 3 Sr are now 3.03 to 3.79 Å away), and lies 1.2 Å off the site.", "At a charge of +2, DD-RSH-CAM leaves a force of 2.3 eV/Å, net of any in the perfect cell, on an atom, so that state might gain up to some tenths of an eV by relaxing."]}, "run_times": {"this_property": ["Our DFT code, r²SCAN DFPT permittivity and Born charges with their ground state (22 atoms, 54 k-points, further k-points of its own for the field's response): 19 s on 16 vCPUs (AMD EPYC).", "Our DFT code, RPA@r²SCAN dielectric matrix at one q-point with its ground state (22 atoms, 4 k-points, 1,236 empty bands, 150 eV screening cutoff): 40 s on 16 vCPUs (Intel Xeon).", "Our DFT code, DD-RSH-CAM single point (22 atoms, 32 k-points): 53 s on 16 vCPUs (AMD EPYC).", "Our DFT code, DD-RSH-CAM's screened stand-in single point with band energies (22 atoms, 32 k-points, bands at 1 k-point): 81 s on 16 vCPUs (Intel Xeon).", "Our DFT code, r²SCAN single point (22 atoms, 32 k-points): 18 s on 4 vCPUs (Intel Xeon).", "Our DFT code, HSE06 single point with band energies (22 atoms, 32 k-points, bands at 1 k-point): 82 s on 16 vCPUs (Intel Xeon).", "Our DFT code, r²SCAN single point with band energies (22 atoms, 80 k-points, bands at 4 k-points): 24 s on 4 vCPUs (Intel Xeon).", "Our DFT code, r²SCAN DFPT Γ-point phonons, permittivity and Born charges with their ground state (22 atoms, 54 k-points, further k-points of its own for the field's response): 45 s on 16 vCPUs (AMD EPYC).", "pydefect, finite-size charge corrections, 24 runs: 2 to 4 s each on 4 vCPUs (AMD EPYC), summing to 62 s.", "Its runs, timed or not, include those on the perfect crystal, and the semilocal search for the defect's structures."]}}